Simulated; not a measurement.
{"formula": "LaGaO3", "space_group": "Pnma", "property": "relaxed structure and ground state", "method": {"name": "HSEsol", "program": "dft", "in_general": "The crystal is relaxed with density functional theory in a plane-wave PAW code, using HSEsol, a hybrid of PBEsol with a quarter of exact exchange at short range, with spin. DFT starts from a learned potential's guess (PET-MAD or PET-OMat) where that lies near the starting structure, and from the starting structure too where the guess goes far. A few collinear magnetic orders are tried wherever a moment survives, and the relaxation keeps the starting symmetry unless such an order lowers it. All this is at 0 K, for perfectly ordered crystals, without zero-point energy, spin–orbit coupling, a Hubbard U or long-range dispersion forces. Here r²SCAN relaxes each crystal first and searches its magnetic orders. HSEsol then relaxes it again on a coarser k-mesh, and its energy is corrected to the usual mesh by the change that r²SCAN shows between the two. In HSE06, where we tested it, that leaves an error of about 2 meV per atom in an insulator, and up to 20 in a metal. Where both functionals give a crystal no moments and a gap of over 0.15 eV, and r²SCAN shows that the coarser mesh displaces its structure, that is corrected in the same way.", "caveats": ["HSEsol keeps HSE06's screening length, which HSE06's authors chose partly by its agreement with 13 solids' measured band gaps, and this crystal may have been among them."]}, "structure": {"cell": {"a": 5.451, "b": 7.705, "c": 5.469}, "sites": [["La", "4c", 0.0232, 0.25, 0.4941], ["Ga", "4a", 0, 0, 0], ["O", "4c", -0.0097, 0.25, 0.93], ["O", "8d", 0.2248, 0.5376, 0.7254]], "relaxed_in": "HSEsol", "starting_structure": "a measured one from the Crystallography Open Database", "before_relaxation": {"space_group": "Pnma", "cell": {"a": 5.49, "b": 7.771, "c": 5.523}, "sites": [["La", "4c", 0.0175, 0.25, 0.4964], ["Ga", "4a", 0, 0, 0], ["O", "4c", 0.005, 0.25, 0.9335], ["O", "8d", 0.219, 0.5371, 0.72]]}}, "values": {"volume_Å3_per_atom": 11.48, "density_g_per_cm3": 7.42, "formation_energy_eV_per_atom": -2.91, "band_gap_eV": 5.66, "least_direct_gap_eV": 5.75, "magnetic_order": "none"}, "measured": ["Measured at an unlisted temperature: a = 5.490 Å, b = 7.771 Å and c = 5.523 Å (Vasylechko et al., Materials Research Bulletin 35, 333, 2000; COD 1526869). The relaxed volume is 2.5% smaller. In the measured cell, the relaxed fractional coordinates put every atom within 0.09 Å of its measured place."], "notes_on_the_results": {"notes": ["Relaxed LaGaO₃: space group Pnma, 20 atoms in the primitive cell, 11.48 Å³ per atom, 7.42 g/cm³", "Neighbours: La has 9 O at 2.39 to 2.93 Å [3 more O at 3.09 to 3.15 Å]. Ga has 6 O at 1.96 Å [GaO₆ octahedron]. O1 has 2 Ga at 1.96 Å (157° apart) and 3 La (1 at 2.39, 1 at 2.58 and 1 at 2.93 Å). O2 has 2 Ga at 1.96 Å (160° apart) and 3 La (1 at 2.44, 1 at 2.59 and 1 at 2.78 Å). The shortest La–Ga distance is 3.24 Å, La–La 3.82 Å and Ga–Ga 3.85 Å.", "Formation energy: −2.910 eV per atom, from double hcp La (space group P6_3/mmc), α-Ga (space group Cmce) and O₂ molecules.", "Magnetism: no moments.", "r²SCAN had relaxed the crystal to 11.82 Å³ per atom.", "Band gap (HSEsol): 5.66 eV, indirect, from the zone-boundary point k = (0.5, 0, 0.5) to Γ. The least direct gap is 5.75 eV, at Γ. On this structure r²SCAN's gap is 4.70 eV, and its least direct gap is 4.81 eV. Here k is in the reciprocal axes of the conventional cell."]}, "run_times": {"this_calculation": ["r²SCAN single point, 4 runs (20 atoms): from 3 s (18 k-points) to 24 s (36 k-points, spin-polarised) on 4 vCPUs (AMD EPYC), summing to 55 s.", "r²SCAN relaxation (20 atoms, 36 k-points, 7 steps): 47 s on 4 vCPUs (AMD EPYC).", "HSEsol relaxation (20 atoms, 18 k-points, 6 steps): 2.6 min on 16 vCPUs (AMD EPYC).", "r²SCAN single point with band energies (20 atoms, 36 k-points, bands at 71 k-points): 5 s on 16 vCPUs (AMD EPYC).", "r²SCAN single point with band energies (20 atoms, 36 k-points, bands at 19 k-points): 8 s on 4 vCPUs (AMD EPYC).", "HSEsol single point with band energies (20 atoms, 24 k-points, bands at 4 k-points): 81 s on 16 vCPUs (Intel Xeon).", "Together these used 72 vCPU-minutes."]}}